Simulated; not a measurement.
{"formula": "AuInS2", "space_group": "R-3m", "property": "Mössbauer parameters", "of": {"nucleus": "197Au"}, "method": {"name": "r²SCAN", "program": "dft", "known_error": "Those of linear gold(I) were 11 to 38% too small, and those of square-planar gold(III) up to 1.9 mm/s off, most of all where the measured one is near zero."}, "notes": ["Spin–orbit coupling is left out, which can move the gradients at and beside Au and In. In our tests it moved some heavy elements' by next to nothing, and Bi's in Bi₂Se₃ by over half.", "The remaining notes are on the crystal's structure and ground state.", "The gap in r²SCAN is typically 20 to 30% too narrow, by our tests."], "values": {"sites": {"Au": {"isomer_shift_mm_per_s": null, "quadrupole_splitting_mm_per_s": -5.29, "Vzz_1e21_V_per_m2": -49.9, "asymmetry": 0, "Vzz_axis": "along c (towards a neighbouring S)"}}}, "structure": {"cell": {"a": 3.882, "c": 21.91}, "sites": [["Au", "3a", 0, 0, 0], ["In", "3b", 0, 0, 0.5], ["S", "6c", 0, 0, 0.1042]], "relaxed_in": "r²SCAN", "starting_structure": "a calculated one from the Open Quantum Materials Database"}, "ground_state": {"method": "r²SCAN", "program": "dft", "energy_above_hull_meV_per_atom": 0, "magnetic_order": "none"}, "notes_on_the_results": {"notes": ["The parameters are for atoms at rest. Velocities are for the γ ray of 77.3 keV. The splitting has the sign of eQVzz, for the ground level's tabulated quadrupole moment Q of +547 mb (Stone, IAEA, INDC(NDS)-0833, 2021).", "At Au the isomer shift comes out as +1.87 mm/s.", "By Löwdin's projections in the DFT code, Au's d orbitals hold 9.69 electrons, and dxy + dx²−y² − (dxz + dyz)/2 − dz² is +0.26, with z along the axis of Vzz. These counts move charge from anions to cations, so they compare only between sites with like neighbours, and to about 0.03 electron. A positive imbalance makes Vzz more positive, but uneven p orbitals, which aren't counted, often outweigh it.", "The isomer shift is against a source in Pt, from the density at the nucleus by a straight line that is fitted to the measured shifts of 12 sites. It misses those by nearly a fifth of their range, so the shift isn't given as a value."]}, "run_times": {"this_property": ["r²SCAN single point with electric field gradients (4 atoms, 400 k-points): 9 s on 4 vCPUs (Intel Xeon).", "r²SCAN single point (4 atoms, 400 k-points): 4 s on 4 vCPUs (AMD EPYC).", "Together these used 52 vCPU-seconds."]}}